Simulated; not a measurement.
{"formula": "YbP", "space_group": "Fm-3m", "property": "plasma frequency and Fermi velocity", "method": {"name": "r²SCAN", "program": "The DFT code and BoltzTraP2 26.3.1", "known_error": "In our tests on 28 metals, its plasma frequencies missed the measured ones by 13% in the median and were mostly too high, most of all in the magnets Fe and FeSn, at 1.7 and 2.6 times the measured."}, "notes": ["BoltzTraP2 interpolated the bands from 224 irreducible k-points. The sums over the Fermi surface are at 300 K, without spin–orbit coupling, averaged over magnetic domains. The plasma frequency is Drude's, unscreened. All electrons are taken to have one mean free path λ, which isn't calculated. Correlations that make electrons heavier are left out.", "These are the figures of the magnetic order that is given, and can change much with that order.", "The remaining notes are on the crystal's structure and ground state.", "r²SCAN binds trivalent Yb too weakly, by about 0.6 eV for each Yb atom beyond its usual error, and divalent YbCl₂ by 0.4, in our tests against measurement. It also puts Yb's filled 4f levels too high, which narrows the gap of a compound of divalent Yb or closes it.", "r²SCAN can give a metal moments that are too large, or that the real one lacks, and can choose the wrong order."], "caution": "The crystal's structure or ground state is in some doubt; see the notes after the results.", "structure": {"cell": {"a": 5.606}, "sites": [["Yb", "4a", 0, 0, 0], ["P", "4b", 0.5, 0.5, 0.5]], "relaxed_in": "r²SCAN", "starting_structure": "a calculated one from the Materials Project"}, "values": {"plasma_frequency_eV": 3.47, "resistivity_times_mean_free_path_1e-16_ohm_m2": 11.3}, "ground_state": {"method": "r²SCAN", "program": "dft", "energy_above_hull_meV_per_atom": 0, "magnetic_order": "antiferromagnetic"}, "notes_on_the_results": {"notes": ["On their own k-mesh, these sums have 2.77 states per eV and atom at the Fermi level.", "The remaining notes are on the crystal's structure and ground state.", "Learned potentials relaxed some other structures of this formula and put them higher, and DFT didn't calculate them, so one may still be lower.", "Spin–orbit coupling takes the ground state's density of states at the Fermi level from 2.27 to 3.13 per eV per atom. So large a change may come from a sharp peak, and is then unreliable.", "Spin–orbit coupling takes the ground state's largest spin moment from 0.53 to 0.34 μB."]}, "run_times": {"this_property": ["r²SCAN single point with band energies, 3 runs (4 atoms, 2,304 k-points, spin-polarised): from 35 s (bands at 90 k-points) to 43 s (bands at 320 k-points) on 16 vCPUs (AMD EPYC), summing to 2.0 min.", "BoltzTraP2, band interpolation and Boltzmann transport, 2 runs (4 atoms): 13 s (12 bands, 90 irreducible k-points) and 14 s (14 bands, 224 irreducible k-points) on 4 vCPUs (AMD EPYC).", "Together these used 34 vCPU-minutes."]}}